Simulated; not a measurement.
{"formula": "GdAlO3", "space_group": "Pm-3m", "property": "refractive index and optical absorption", "method": {"name": "r²SCAN by independent particles, moved to HSE06's gap, without excitons, local fields, phonons or spin–orbit coupling", "program": "dft", "known_error": "We have no test on magnets, and in our tests on 54 other crystals with direct gaps over 1.2 eV, it missed the refractive index measured below the gap by 3% on average."}, "notes": ["In a magnet one shift for all transitions is crude, and those within an ion's own shell, which colour many such crystals, are missing. r²SCAN misplaces the f levels of Gd, so the transitions from or to them are unreliable.", "The remaining notes are on the crystal's structure and ground state.", "The gap in r²SCAN is typically 20 to 30% too narrow, by our tests.", "r²SCAN can choose the wrong magnetic order, or give one to a crystal that really has none."], "values": {"refractive_index_at_long_wavelengths": 2.04, "electronic_permittivity": 4.18, "refractive_index_at_589_nm": 2.08, "abbe_number": 38, "onset_of_direct_absorption_at_1_per_μm_eV": 4.59, "onset_above_band_gap_eV": 0.07, "onset_of_direct_absorption_at_10_per_μm_eV": 4.82, "direct_absorption_at_589_nm_per_μm": 0, "efficiency_of_an_ideal_solar_cell_0.5_μm_thick_by_direct_absorption_percent": 0.0}, "structure": {"cell": {"a": 3.705}, "sites": [["Gd", "1a", 0, 0, 0], ["Al", "1b", 0.5, 0.5, 0.5], ["O", "3c", 0, 0.5, 0.5]], "relaxed_in": "r²SCAN", "starting_structure": "a calculated one from the Materials Project"}, "ground_state": {"method": "r²SCAN", "program": "dft", "energy_above_hull_meV_per_atom": 70, "magnetic_order": "antiferromagnetic"}, "notes_on_the_results": {"notes": ["Every transition is moved up by 1.04 eV, which makes the least direct gap 4.52 eV, as in HSE06. That is also its band gap.", "The transition across r²SCAN's least direct gap is forbidden or nearly so: its Kane energy 2|p|²/m is under 0.01 eV. The first transition at that point whose mean Kane energy is 1 eV or more lies 1.53 eV higher.", "Up to 12 eV, the mean ε₂, smoothed by 0.1 eV, has peaks of 1.3 at 5.1 eV and 5.6 at 8.3 eV.", "The onsets share the error of HSE06's gap. In our tests on crystals other than halides to which it gave 4 to 6 eV, HSE06 missed 14 measured band gaps by 0.4 eV on average, nearly always too narrow, and 28 edges of absorption by as much, either way.", "The remaining notes are on the crystal's structure and ground state.", "The crystal lies 70 meV per atom above another structure of this formula, a measured one (COD 2014561) in space group Pnma."]}, "run_times": {"this_property": ["HSE06 single point with band energies (10 atoms, 4×4×4 k-mesh, bands at 2 k-points, spin-polarised): 12 s on 16 vCPUs (AMD EPYC).", "r²SCAN single point with independent-particle optics, 2 runs (10 atoms, 7×7×7 k-mesh, spin-polarised): 13 s (1 k-point for the optics, 39 empty bands) and 86 s (50 empty bands, k·p interpolation between the k-points) on 4 vCPUs (AMD EPYC).", "Together these used 9.8 vCPU-minutes."]}}